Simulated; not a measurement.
{"formula": "TaNb6Rh2", "space_group": "C2/m", "property": "relaxed structure and formation energy", "method": {"name": "r²SCAN", "program": "dft", "known_error": "On alloys and other crystals with few anions or none in our tests, it missed measured formation enthalpies by 0.05 eV per atom and volumes by 1.5% on average. Its competing phases and elements may have used any of our builds. Put on one zero, their energies agreed within 0.13 meV per atom in nine of ten, but about one magnetic run in fifty ended in another state."}, "notes": ["A learned potential took the relaxation's first steps, and DFT finished it. No distortion of lower symmetry was looked for, except any that an order of spins or orbitals brings, so the crystal may be unstable against one.", "The values with spin–orbit coupling rest on a further run, with no atom moved. All the others leave it out.", "The hull is built from a list of measured and predicted phases of these elements, in the same method. Most of those were relaxed by a learned potential and then loosely by DFT, which in a few left the potential's cell as it was.", "In our tests the cohesive energies of 22 transition metals missed by 0.4 eV per atom on average, and a compound carries its elements' errors in proportion.", "The states at the Fermi level are averaged over about 0.1 eV.", "A label such as Nb1 counts that element's sites, in the structure's order.", "The formation energy is relative to bcc Ta, bcc Nb and fcc Rh.", "Our list of phases has no other structure of this formula, so none was compared."], "structure": {"cell": {"a": 10.147, "b": 3.319, "c": 9.608, "beta": 108.81}, "sites": [["Ta", "2a", 0, 0, 0], ["Nb", "4i", 0.0032, 0, 0.67], ["Nb", "4i", 0.3307, 0, 0.1104], ["Nb", "4i", 0.332, 0, 0.4451], ["Rh", "4i", 0.3371, 0, 0.7818]], "relaxed_in": "r²SCAN", "before_relaxation": {"source": "a calculated one from the Alexandria database", "space_group": "C2/m", "cell": {"a": 10.2, "b": 3.344, "c": 9.674, "beta": 108.88}, "sites": [["Ta", "2a", 0, 0, 0], ["Nb", "4i", 0.0026, 0, 0.6694], ["Nb", "4i", 0.3315, 0, 0.1103], ["Nb", "4i", 0.3327, 0, 0.4451], ["Rh", "4i", 0.3365, 0, 0.7813]]}}, "values": {"formation_energy_eV_per_atom": -0.228, "energy_above_hull_meV_per_atom": 63, "cohesive_energy_eV_per_atom": 6.61, "band_gap_eV": 0.0, "states_at_fermi_level_per_eV_per_atom": 0.72, "unenhanced_sommerfeld_coefficient_mJ_per_K2_per_mol_of_atoms": 1.7, "density_g_per_cm3": 10.24, "volume_Å3_per_atom": 17.02, "magnetic_order": "none", "formation_energy_with_spin_orbit_eV_per_atom": -0.231, "band_gap_with_spin_orbit_eV": 0.0, "states_at_fermi_level_with_spin_orbit_per_eV_per_atom": 0.72, "dimensions_of_bonding": 3, "is_polar": false, "nearest_neighbours_Å": {"Nb–Nb": 2.77, "Ta–Rh": 2.77}, "neighbours": {"Ta": "4 Rh at 2.77 Å, 8 Nb (4 at 2.83 and 4 at 3.18 Å) and 2 Ta at 3.32 Å", "Nb1": "10 Nb (6 at 2.78 to 2.83 and 4 at 3.22 to 3.32 Å), 3 Rh (2 at 2.81 and 1 at 3.21 Å) and 1 Ta at 3.18 Å", "Nb2": "7 Nb (4 at 2.77 to 2.78 and 3 at 3.21 to 3.32 Å), 4 Rh (2 at 2.80, 1 at 3.18 and 1 at 3.19 Å) and 3 Ta (2 at 2.83 and 1 at 3.18 Å)", "Nb3": "11 Nb (6 at 2.79 to 2.83 and 5 at 3.21 to 3.32 Å) and 3 Rh (2 at 2.84 and 1 at 3.22 Å)", "Rh": "2 Ta at 2.77 Å and 10 Nb (6 at 2.80 to 2.84 and 4 at 3.18 to 3.22 Å)"}, "shortest_distances_of_other_pairs_Å": {"Rh–Rh": 3.32}, "lowest_mixture_of_other_formulas": [{"formula": "TaNb5Rh2", "space_group": "P-4m2", "share_of_atoms": 0.756, "formation_energy_eV_per_atom": -0.324, "structure_is_from": "OQMD"}, {"formula": "Nb8Rh", "space_group": "I4/mmm", "share_of_atoms": 0.2, "formation_energy_eV_per_atom": -0.157, "structure_is_from": "OQMD"}, {"formula": "Ta3Nb3Rh2", "space_group": "Pmm2", "share_of_atoms": 0.044, "formation_energy_eV_per_atom": -0.342, "structure_is_from": "OQMD"}], "energy_above_that_mixture_meV_per_atom": 63}, "notes_on_the_results": {"notes": ["No lower state came from starting with parallel spins."]}, "run_times": {"relaxation_and_ground_state": ["The learned potential PET-MAD, first guess at the structure, which DFT may not use (9 atoms): 14 s on 4 vCPUs (AMD EPYC).", "r²SCAN single point, 2 runs (9 atoms): 10 s (225 k-points, light settings) and 20 s (80 k-points, spin-polarised) on 4 vCPUs.", "r²SCAN single point, 3 runs (9 atoms): from 8 s (225 k-points, spin-polarised, light settings) to 11 s (576 k-points) on 16 vCPUs (AMD EPYC), summing to 29 s.", "r²SCAN relaxation (9 atoms, 288 k-points, 7 steps): 15 s on 16 vCPUs (AMD EPYC).", "r²SCAN single point with band energies (9 atoms, 288 k-points, bands at 390 k-points): 11 s on 16 vCPUs (AMD EPYC).", "r²SCAN single point with density of states (9 atoms, 135 k-points, 1,080-point k-mesh for the density of states): 13 s on 16 vCPUs (AMD EPYC).", "r²SCAN+SOC single point with density of states (9 atoms, 135 k-points, 1,080-point k-mesh for the density of states): 33 s on 16 vCPUs (AMD EPYC).", "Together these used 30 vCPU-minutes."]}}